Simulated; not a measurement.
{"formula": "BaZrN2", "space_group": "P4/nmm", "property": "point defect", "of": {"defect": "interstitial H"}, "method": {"name": "DD-RSH-CAM supercell at one k-point, with the atoms held where r²SCAN left them after a search in PBEsol, and corrected for its size", "program": "VASP 6.6.1, with our DFT code for the band gap and the permittivities, and pydefect 0.10.1 for the correction", "known_error": "Hydrogen's levels were 0.13 eV from measured ones on average in eight semiconductors."}, "notes": ["Charges from +1 to −1 were calculated, in a supercell of 64 atoms whose images lie 11.8 Å apart. There, at one mean-value k-point, away from Γ, VASP relaxed twelve defect structures with PBEsol, and then, with r²SCAN, the best at each charge that the defect held. A relaxation stops, often at its first step in the second functional, once it is predicted to gain under 4 meV more in the first or 8 meV in the second, and that gain is counted. One that runs out of steps may have up to 50 meV left. The size correction (after Kumagai and Oba) uses a static permittivity of 22 to 34 by axis.", "VASP then ran DD-RSH-CAM on three of the defect's structures and on the perfect cell, with the atoms held. Those are the states that were stable in r²SCAN or might become so, and the hybrid hasn't tested any other charge. The valence-band top is the perfect cell's highest level, moved by r²SCAN's step from its k-point to the true top, and the gap of 2.4 eV is DD-RSH-CAM's by our DFT code. DD-RSH-CAM's share of exact exchange falls from 100% at short range to 15% at long range, which is the inverse of the crystal's electronic permittivity, and is half way between at 0.4 Å. Where a band edge is made of d levels whose shell isn't full, DD-RSH-CAM's gap can be far too wide: by 1 to 3 eV in the monoxides from MnO to NiO (Liu et al., 2020, J. Phys.: Condens. Matter 32, 015502). In our tests it is 0.7 eV too wide in TiO₂, whose shell is empty, and in LiCoO₂, whose cobalt has no moment, it is 6.5 eV where HSE06 gives 4.2.", "Only its likeliest places were calculated, so a lower one may have been missed. Only the nearest neighbours are listed, so longer bonds may be left out.", "The remaining notes are on the crystal's structure and ground state.", "The gap in r²SCAN is typically 20 to 30% too narrow, by our tests."], "caution": "The crystal's structure or ground state is in some doubt; see the notes after the results.", "structure": {"origin_choice": 2, "cell": {"a": 4.17, "c": 8.404}, "sites": [["Ba", "2c", 0.25, 0.25, 0.3481], ["Zr", "2c", 0.25, 0.25, 0.9124], ["N", "2a", 0.75, 0.25, 0], ["N", "2c", 0.25, 0.25, 0.6755]], "relaxed_in": "r²SCAN", "starting_structure": "a calculated one from the Materials Project"}, "values": {"host_band_gap_eV": 2.37, "stable_charges": [1, -1], "transition_levels": [{"charges": "+1/-1", "above_valence_band_eV": 2.21, "below_conduction_band_eV": 0.17}]}, "ground_state": {"method": "r²SCAN", "program": "our DFT code", "energy_above_hull_meV_per_atom": 0, "magnetic_order": "none"}, "notes_on_the_results": {"notes": ["As the Fermi level rises through the gap, the defect's charge goes from +1 to −1. (+1/−1) lies 2.21 eV above the valence-band top and 0.17 eV below the conduction-band bottom. It takes more than one electron at once (negative U), and there the charge 0 lies 0.16 eV higher by a hydrogen-like estimate.", "Counting from the valence-band top, the study from r²SCAN's energies, in HSE06's gap of 2.1 eV, has (+1/−1) at 1.93 eV. That puts (+1/−1) 0.14 eV below HSE06's conduction-band bottom.", "At a charge of +1, it has 1 N at 1.03 Å. At a charge of −1, it has 4 Ba at 2.38 Å and 4 N at 2.73 Å.", "The remaining notes are on the crystal's structure and ground state.", "Learned potentials relaxed some other structures of this formula and put them higher, and DFT didn't calculate them, so one may still be lower."]}, "run_times": {"this_property": ["Our DFT code, r²SCAN DFPT permittivity and Born charges with their ground state (8 atoms, 144 k-points, further k-points of its own for the field's response): 12 s on 16 vCPUs (AMD EPYC).", "Our DFT code, RPA@r²SCAN dielectric matrix at one q-point with its ground state (8 atoms, 4 k-points, 1,312 empty bands, 150 eV screening cutoff): 13 s on 16 vCPUs (AMD EPYC).", "Our DFT code, DD-RSH-CAM single point (8 atoms, 128 k-points): 30 s on 16 vCPUs (AMD EPYC).", "Our DFT code, DD-RSH-CAM's screened stand-in single point with band energies (8 atoms, 128 k-points, bands at 1 k-point): 50 s on 16 vCPUs (AMD EPYC).", "Our DFT code, r²SCAN single point (8 atoms, 64 k-points): 3 s on 4 vCPUs (Intel Xeon 6975P-C).", "Our DFT code, HSE06 single point with band energies (8 atoms, 128 k-points, bands at 1 k-point): 24 s on 16 vCPUs (AMD EPYC).", "Our DFT code, r²SCAN single point with band energies (8 atoms, 128 k-points, bands at 4 k-points): 4 s on 4 vCPUs (Intel Xeon 6975P-C).", "Our DFT code, r²SCAN DFPT Γ-point phonons, permittivity and Born charges with their ground state (8 atoms, 144 k-points, further k-points of its own for the field's response): 68 s on 4 vCPUs (Intel Xeon 6975P-C).", "pydefect, finite-size charge corrections, 14 runs: 2 s each on 4 vCPUs, summing to 28 s.", "Its runs, timed or not, include those on the perfect crystal, and the semilocal search for the defect's structures."]}}